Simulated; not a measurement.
{"formula": "Au14GaGe", "space_group": "Amm2", "property": "electric field gradients and quadrupole couplings", "method": {"name": "r²SCAN", "program": "dft", "known_error": "In our tests on 74 crystals, 83 quadrupole couplings of various elements lay typically 10% from the measured ones, and within 25% four times in five, though small ones can be far off."}, "notes": ["The gradients are for atoms at rest. Vzz is the tensor's principal value of largest size. A coupling is the size of eQVzz/h, for the isotope's tabulated quadrupole moment Q (Stone, IAEA, INDC(NDS)-0833, 2021). A site's number counts its element's sites in the structure's order. The gradients are calculated with harder PAW data than usual, which can change the gradients at elements other than Au by about a tenth.", "Spin–orbit coupling is left out, which can move the gradients at and beside Au. In our tests it moved some heavy elements' by next to nothing, and Bi's in Bi₂Se₃ by over half."], "caution": "Some of these results are doubtful; see the notes after them.", "structure": {"cell": {"a": 9.463, "b": 5.885, "c": 10.051}, "sites": [["Au", "2a", 0, 0, 0.0007], ["Au", "2a", 0, 0, 0.5], ["Au", "4c", 0.2469, 0, 0.6683], ["Au", "4c", 0.2523, 0, 0.1669], ["Au", "4d", 0, 0.2482, 0.2522], ["Au", "4e", 0.5, 0.2486, 0.7434], ["Au", "8f", 0.2579, 0.2488, 0.9194], ["Ga", "2b", 0.5, 0, 0.9966], ["Ge", "2b", 0.5, 0, 0.4968]], "relaxed_in": "r²SCAN", "starting_structure": "a calculated one from the Alexandria database"}, "values": {"sites": {"Ga": {"Vzz_1e21_V_per_m2": -1.94, "asymmetry": 0.12, "isotope": "69Ga", "quadrupole_coupling_size_MHz": 8.01, "highest_NQR_line_MHz": 4.01}, "Ge": {"Vzz_1e21_V_per_m2": 1.76, "asymmetry": 0.14, "isotope": "73Ge", "quadrupole_coupling_size_MHz": 8.32, "highest_NQR_line_MHz": 1.38}}}, "ground_state": {"method": "r²SCAN", "program": "dft", "energy_above_hull_meV_per_atom": 58, "magnetic_order": "none"}, "notes_on_the_results": {"notes": ["At Au1, a coarser mesh of k-points changes the gradient by 23%.", "At Au2, a coarser mesh of k-points changes the gradient by 25%.", "At Au3, a coarser mesh of k-points changes the gradient by 6%.", "At Au4, a coarser mesh of k-points changes the gradient by 12%.", "At Au5, a coarser mesh of k-points changes the gradient by 21%.", "At Au7, a coarser mesh of k-points changes the gradient by 9%.", "By Löwdin's projections, Au3's d orbitals hold 9.76 electrons, and dxy + dx²−y² − (dxz + dyz)/2 − dz² is +0.02, with z along the axis of Vzz; Au6's d orbitals hold 9.71 electrons, and dxy + dx²−y² − (dxz + dyz)/2 − dz² is +0.05, with z along the axis of Vzz; Au7's d orbitals hold 9.73 electrons, and dxy + dx²−y² − (dxz + dyz)/2 − dz² is +0.03, with z along the axis of Vzz. These counts move charge from anions to cations, so they compare only between sites with like neighbours, and to about 0.03 electron. A positive imbalance makes Vzz more positive, but uneven p orbitals, which aren't counted, often outweigh it.", "At Ga and Ge, a coarser mesh of k-points may change the gradient by up to a quarter, or by 0.04 × 10²¹ V/m² where it is small.", "Where the asymmetry is near 1, Vzz's sign and axis say little."]}, "run_times": {"this_property": ["r²SCAN single point with electric field gradients, 2 runs (16 atoms, 800 eV cutoff): 2.0 min (336 k-points) and 4.2 min (847 k-points) on 16 vCPUs (Intel Xeon).", "r²SCAN single point (16 atoms, 864 k-points): 2.4 min on 16 vCPUs (Intel Xeon).", "Together these used 2.3 vCPU-hours."]}}